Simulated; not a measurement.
{"formula": "SrAl(PO4)2", "space_group": "P-3m1", "property": "lattice thermal conductivity", "of": {"temperature_K": 300}, "method": {"name": "harmonic phonons by finite displacements in r²SCAN", "program": "Our DFT code for the forces and phonopy 4.13 for the interpolation, with our own scripts for the force constants and sums", "known_error": "In our tests of r²SCAN, 11 of 136 crystals with a measured structure had an imaginary mode, and in 7 crystals whose lowest mode was at 20i to 73i cm⁻¹, VASP's lay within 9 cm⁻¹ of it."}, "notes": ["The electrons are smeared by 0.15 eV, which weakens any anomaly that comes from the Fermi surface.", "The k-points can move a metal's low modes far: in our tests a denser mesh raised one by half in one metal, and made a large imaginary one real in another.", "The spectrum is that of this magnetic state, and weak moments that the real metal lacks could hide an instability.", "The remaining notes are on the crystal's structure and ground state.", "r²SCAN can give a metal moments that are too large, or that the real one lacks, and can choose the wrong order."], "caution": "The crystal's structure or ground state is in some doubt; see the notes after the results.", "structure": {"cell": {"a": 5.052, "c": 6.795}, "sites": [["Sr", "1a", 0, 0, 0], ["Al", "1b", 0, 0, 0.5], ["P", "2d", "1/3", "2/3", 0.2614], ["O", "2d", "1/3", "2/3", 0.0359], ["O", "6i", 0.1677, 0.8323, 0.3314]], "relaxed_in": "r²SCAN", "starting_structure": "a calculated one from the Alexandria database"}, "values": {"conductivity_W_per_m_K": null}, "ground_state": {"method": "r²SCAN", "program": "our DFT code", "energy_above_hull_meV_per_atom": 95, "magnetic_order": "ferromagnetic", "kind_of_order_is_decided_in_this_method": false}, "notes_on_the_results": {"notes": ["No conductivity was calculated, since the Boltzmann equation needs every phonon to be real.", "There are imaginary modes at 4 of the 4 wavevectors that were calculated. The lowest calculated mode is 51i cm⁻¹ at L. It has 54% of its kinetic energy on Sr and 45% on O, and moves the atoms mostly perpendicular to c. So in r²SCAN the crystal would distort at 0 K, but that functional can invent such a mode in a magnetic metal. In our test it gave a stable ferromagnet (hcp Co) a mode of about 250i cm⁻¹ in two codes, where PBEsol has a real one at 266 cm⁻¹.", "The remaining notes are on the crystal's structure and ground state.", "The magnetic order is undecided, since a rougher run with opposed spins, which are slight within the atomic spheres, ended near or below parallel spins and wasn't followed up.", "The ground state's Fermi level lies about 0.3 eV below a gap of about 6.4 eV, with 1 hole between them for every 12 atoms. The crystal's carriers and moments are those of holes in its anions' p bands. A functional without exact exchange spreads such holes too far, and so can a hybrid on the same symmetric structure. A real crystal would probably trap them, on single anions or in bonds between two, and not be a magnetic metal."]}, "run_times": {"this_property": ["Our DFT code, r²SCAN single point, 84 runs (spin-polarised): from 10 s (12 atoms, 576 k-points) to 4.1 min (24 atoms, 576 k-points) on 16 vCPUs, summing to 2.7 h.", "phonopy, phonon spectrum and thermal properties from given force constants (12 atoms): 2 s on 4 vCPUs (AMD EPYC).", "phonopy, phonon density of states from given force constants (12 atoms): 2 s on 4 vCPUs (AMD EPYC).", "Together these used 44 vCPU-hours."]}}